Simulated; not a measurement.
{"formula": "Ba3Sr5MnTi7O24", "space_group": "Cm", "property": "band gap", "method": {"name": "HSE06, without phonons or spin–orbit coupling", "program": "dft", "known_error": "In our tests on 44 magnetic insulators of 3d metals, HSE06 missed the measured gap, mostly an edge of absorption, by 0.7 eV on average, and was usually too wide."}, "notes": ["Excitations within a partly filled d shell can absorb light far below this gap.", "The remaining notes are on the crystal's structure and ground state.", "r²SCAN+U can choose the wrong magnetic order, or give one to a crystal that really has none."], "values": {"band_gap_eV": 3.17, "gap_type": null, "least_direct_gap_eV": null, "sizes_of_the_largest_moments_within_atomic_spheres_μB": {"Mn": 2.61}}, "structure": {"cell": {"a": 11.121, "b": 11.115, "c": 7.882, "beta": 89.94}, "sites": [["Ba", "2a", 0, 0, 0], ["Ba", "4b", 0.2473, 0.2482, -0.0009], ["Sr", "2a", -0.002, 0, 0.494], ["Sr", "2a", 0.4966, 0, 0.4961], ["Sr", "2a", 0.4945, 0, -0.0036], ["Sr", "4b", 0.2463, 0.2493, 0.4949], ["Mn", "2a", 0.2479, 0, 0.25], ["Ti", "2a", 0.2472, 0, 0.7369], ["Ti", "2a", 0.7447, 0, 0.2476], ["Ti", "2a", 0.7446, 0, 0.7409], ["Ti", "4b", 0.4951, 0.2476, 0.2487], ["Ti", "4b", 0.4957, 0.2492, 0.7409], ["O", "2a", 0.2513, 0, 0.4978], ["O", "2a", 0.253, 0, 0.0093], ["O", "2a", 0.7459, 0, 1.0043], ["O", "2a", 0.7492, 0, 0.5019], ["O", "4b", 0.1232, 0.3761, 0.2581], ["O", "4b", 0.1234, 0.3764, 0.7464], ["O", "4b", 0.1257, 0.125, 0.7431], ["O", "4b", 0.1275, 0.1226, 0.2593], ["O", "4b", 0.3745, 0.3738, 0.2587], ["O", "4b", 0.3748, 0.3739, 0.7448], ["O", "4b", 0.3744, 0.122, 0.2568], ["O", "4b", 0.376, 0.123, 0.7463], ["O", "4b", 0.4991, 0.2461, 1.0038], ["O", "4b", 0.4997, 0.2484, 0.5011]], "relaxed_in": "r²SCAN+U (U = 1.7 eV on Mn and 1.4 eV on Ti)", "starting_structure": "a calculated one from the Materials Project"}, "ground_state": {"method": "r²SCAN+U", "program": "dft", "energy_above_hull_meV_per_atom": 14, "band_gap_eV": 2.07, "magnetic_order": "antiferromagnetic"}, "notes_on_the_results": {"notes": ["Whether the gap is direct is left open, since the calculated cell, of 80 atoms, is nearly 8 copies of a smaller one, whose bands it folds together."]}, "run_times": {"this_property": ["HSE06 single point with band energies (80 atoms, 6 k-points, bands at 3 k-points, spin-polarised): 3.3 min on 32 vCPUs (AMD EPYC)."]}}